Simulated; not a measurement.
{"property": "migration barrier of a dopant or an impurity", "host": "SrTiO3", "host_structure": "tetragonal", "guest": "Zn", "defect": "interstitial Zn", "charge": 2, "unpaired_electrons": 0, "choice_of_charge": "A rough first look in r²SCAN tried the charges +2 and 0, and set aside 0, for which it had no lowest form that held its carriers. This one was taken as the only one left. It needn't be the stable one at a given Fermi level.", "definition": "The highest point of the lowest path that was found on which the guest can travel without end in at least one direction, counted from the defect's lowest form (a form is a relaxed local minimum), at a fixed charge and spin. As for diffusion in equilibrium, the path needn't pass through that form, though a guest that starts there has to get out of it first. The guest may take a host atom's site while that atom stays beside it (within 3.3 Å for the lowest form, unless the path has a lower one, and about 4.7 Å on the way, or 0.3 Å more in the larger cell). It leaves out the energy to form the defect, and any trapping at others.", "method": "Plane-wave PAW DFT in our DFT code, on the host's r²SCAN lattice, with the supercell fixed and all atoms free. Forms were relaxed from many starts and joined by climbing-image elastic bands, in r²SCAN at 420 eV, in 80 sites with one mean-value k-point. The search then went on from its low forms and hops in 270 sites with one mean-value k-point. In all it took 73 relaxations and 38 bands in r²SCAN. r²SCAN's barrier is from single points on the deciding structures, at 520 eV with 2×2×2 k-points. HSE06's adds to each of those the change from r²SCAN to HSE06 in the 80-site cell, where both relaxed the forms and the bands. HSE06 had no search of its own. The barrier has no spin polarisation. Single points at 420 eV, with the searches' k-points, then tested the lowest form and the highest saddle against r²SCAN's triplet and, if that lay under 2.5 eV above, against a start with opposite spins. Warnings about magnetism can come from those. A charged cell has a uniform background, and no correction, which would nearly cancel in a barrier. There is no zero-point, thermal, spin–orbit or added dispersion term.", "known_errors": "Against measured barriers of interstitials, r²SCAN missed 13 in covalent semiconductors, mostly silicon, by 0.11 eV on average (at worst 0.75 too low); 5 of H, Li and He in TiO₂, SnO₂ and In₂O₃ by 0.42 eV on average (at worst 1.15 too low); and 10 loosely measured ones, most in nitrides, by 0.43 eV on average (at worst 1.15 too low). HSE06 did about as well. None was of a halogen or in HfO₂, ZrO₂ or Al₂O₃, and a measured barrier can include trapping or be along a harder direction. The search can miss a lower form or path. A second one, with other random starts and twice the effort, moved 3 of 97 barriers by over 0.1 eV. VASP, on the same structures, came within 0.02 eV of 18 r²SCAN barriers of closed-shell defects in hosts with a gap, on average, and 0.11 at worst.", "migration_barrier_eV": {"r2SCAN": 0.73, "HSE06": 0.8}, "r2SCAN_barrier_is_for_travel": "in all three dimensions, to within about 0.05 eV", "directions": {"about": "These are r²SCAN's as relaxed, and those by extent count from form A. Directions and planes are in the conventional cell, and stand for their equivalents, which together may span more dimensions than one path does. All but the lowest had a lighter search, and so are upper bounds.", "r2SCAN_barriers_by_extent_of_travel_eV": {"within the (1 1 0) plane": 0.72, "in all three dimensions": 0.73}}, "path": {"about": "Structures and energies here are r²SCAN's as relaxed, before the final single points, and energies count from form A. A letter stands for all of a form's copies by symmetry, and a hop may be taken either way. Up to five of the lowest forms are listed, with those on the path. Other atoms than those named may lie well off their sites.", "forms": {"A": {"r2SCAN_energy_eV": 0.0, "is": "Zn between the sites. Nearest to the guest are 4 O at 1.94 to 1.95 Å."}, "B": {"r2SCAN_energy_eV": 0.03, "is": "Zn between the sites. Nearest to the guest are 4 O at 1.93 to 1.96 Å."}, "C": {"r2SCAN_energy_eV": 0.08, "is": "Zn between the sites. Nearest to the guest are 4 O at 1.94 to 1.96 Å."}}, "hops": [{"hop": 1, "between": ["A", "C"], "largest_moves": "Zn by 2.8 Å", "r2SCAN_energies_along_it_eV": [0.0, 0.03, 0.29, 0.72, 0.48, 0.13, 0.12, 0.08], "is_the_highest": true}], "a_sequence_of_hops_that_repeats": [1, 1], "at_the_highest_saddle": "Nearest to the guest are 1 O at 1.82 Å and 4 O at 2.03 to 2.12 Å.", "in_HSE06": "Its value is from another path than this one, which comes close in r²SCAN."}, "r2SCAN_as_relaxed_by_sites_in_the_supercell_eV": {"80": 0.8, "270": 0.72, "80, for the larger cell's form and saddle": 0.8}, "structures": {"about": "The cells are the host's r²SCAN ones. The atoms are those within 4.5 Å of the guest, in Å from it, as r²SCAN relaxed them. The saddle needn't lie beside the lowest form.", "space_group": "I4/mcm (140)", "conventional_cell_ang": [[5.518, 0.0, 0.0], [0.0, 5.518, 0.0], [0.0, 0.0, 7.827]], "supercell_ang": [[-16.554, 0.0, 0.0], [0.0, 16.554, 0.0], [8.277, -8.277, -11.741]], "lowest_form": ["Zn 0.00 0.00 0.00", "O -1.37 -1.37 -0.10", "O -1.36 1.39 0.06", "O 1.39 -1.36 0.06", "O 1.37 1.37 0.20", "Sr 0.02 0.02 2.54", "Sr 0.05 0.05 -2.55", "Ti -2.84 0.03 -0.06", "Ti 0.03 -2.84 -0.06", "Ti 2.87 0.03 -0.06", "Ti 0.03 2.87 -0.06", "O 0.10 2.64 -1.94", "O 2.64 0.10 -1.94", "O -0.07 -2.64 2.02", "O -2.65 -0.07 2.02", "O -2.81 0.11 -1.94", "O 0.11 -2.81 -1.94", "O 2.87 -0.06 2.02", "O -0.05 2.88 2.02", "Sr -2.73 -2.73 1.94", "O -1.38 -1.38 -3.87", "O -1.35 -4.12 0.03", "O -4.12 -1.35 0.02", "O 1.40 -4.11 0.15", "Sr -2.72 -2.72 -2.01", "O -4.11 1.40 0.15", "Sr -2.72 2.77 1.94", "Sr 2.77 -2.72 1.94", "O 4.13 -1.36 -0.10", "O -1.36 4.13 -0.10", "O 4.13 1.40 0.00", "O 1.40 4.14 0.00", "Sr 2.77 2.77 1.95", "Sr -2.72 2.78 -2.00", "Sr 2.78 -2.72 -2.00", "O 1.42 1.42 3.91", "Sr 2.79 2.79 -2.00", "O 1.41 -1.39 -3.98", "O -1.39 1.41 -3.98", "O -1.37 1.42 4.00", "O 1.42 -1.37 4.00"], "highest_saddle": ["Zn 0.00 0.00 0.00", "O 0.96 -0.93 1.23", "O 0.38 1.86 0.73", "O -1.86 -0.39 0.76", "O -0.56 -1.66 -1.13", "O 1.71 0.53 -1.13", "Sr -1.20 1.16 -1.67", "Ti 2.20 0.77 0.97", "Ti -0.81 -2.21 0.95", "Sr -0.79 0.76 2.89", "Sr 2.03 -2.08 -1.12", "O -2.32 2.31 0.64", "O 0.54 -0.54 -3.38", "O -0.96 -2.19 2.77", "Ti -0.83 3.46 0.82", "Ti 1.88 0.74 -3.05", "O 2.17 0.99 2.78", "O 0.43 -3.57 0.74", "Ti -3.53 0.76 0.82", "O 3.59 -0.42 0.81", "Ti -0.81 -1.95 -3.05", "O 0.58 2.19 -3.15", "O -3.61 0.76 -1.24", "O -0.79 3.60 -1.24", "O -2.20 -0.58 -3.19", "O 3.23 2.27 0.60", "O -2.28 -3.24 0.60", "Sr 2.06 -2.11 2.93", "Sr 1.90 3.52 -1.18", "Sr -3.58 -1.96 -1.18", "O -0.82 3.43 2.71", "O -3.46 0.84 2.72"]}, "warnings_in_any_run_including_those_set_aside": {"cutoff_below_recommended": "The cutoff of 420 eV is below the recommended 500 eV.", "neb_end_point": "The last end point is at least 0.009 eV higher than another geometry on the same side of the energy maximum, so the barrier from this end point is underestimated.", "lost_moment": "An atom or the cell lost its initial magnetic moment."}, "run_times": ["a first look at one charge, with several r²SCAN relaxations side by side, in our DFT code (81 atoms): 137 s on 16 vCPUs (AMD EPYC).", "a stretch of the search, which is many r²SCAN relaxations and elastic bands, in our DFT code, 3 runs (81 to 271 atoms): 4,042 to 6,369 s each on 16 vCPUs (AMD EPYC).", "r²SCAN single point, in our DFT code, 2 runs (81 atoms): 14 to 34 s each on 16 vCPUs (AMD EPYC).", "r²SCAN single point, at the higher cutoff and on the finer mesh, in our DFT code, 6 runs (271 atoms): 249 to 389 s each on 16 vCPUs (AMD EPYC).", "relaxations in r²SCAN and then in HSE06, in our DFT code, 3 runs (81 atoms): 71 to 85 s each on 16 vCPUs (AMD EPYC).", "elastic bands in r²SCAN and then in HSE06, with their ends' relaxations, in our DFT code, 3 runs (81 atoms): 535 to 696 s each on 16 vCPUs (AMD EPYC).", "HSE06 single point, in our DFT code (81 atoms): 42 s on 16 vCPUs (AMD EPYC).", "r²SCAN single points that test a closed shell against spin-polarised states, in our DFT code, 3 runs (81 to 271 atoms): 51 to 493 s each on 16 vCPUs (AMD EPYC)."]}